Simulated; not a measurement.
{"formula": "Ca2Pt12Ge7", "space_group": "P-3", "property": "relaxed structure and formation energy", "method": {"name": "r²SCAN", "program": "our DFT code", "known_error": "On alloys and other crystals with few anions or none in our tests, it missed measured formation enthalpies by 0.05 eV per atom and volumes by 1.5% on average. Its competing phases and elements may have used any of our builds. Put on one zero, their energies agreed within 0.13 meV per atom in nine of ten, but about one magnetic run in fifty ended in another state."}, "notes": ["A learned potential took the relaxation's first steps, and DFT finished it. No distortion of lower symmetry was looked for, except any that an order of spins or orbitals brings, so the crystal may be unstable against one.", "The values with spin–orbit coupling rest on a further run, with no atom moved. All the others leave it out. In our tests on six compounds, our DFT code and VASP differed by 0.01 eV per atom on average in the coupling's effect on the formation energy.", "The hull is built from a list of measured and predicted phases of these elements, in the same method. Most of those were relaxed by a learned potential and then loosely by DFT, which in a few left the potential's cell as it was.", "In our tests the cohesive energies of 22 transition metals missed by 0.4 eV per atom on average, and a compound carries its elements' errors in proportion.", "The states at the Fermi level are averaged over about 0.1 eV.", "A label such as Pt1 counts that element's sites, in the structure's order.", "The formation energy is relative to fcc Ca, fcc Pt and diamond Ge.", "Our list of phases has no other structure of this formula, so none was compared."], "values": {"formation_energy_eV_per_atom": -0.644, "energy_above_hull_meV_per_atom": 4, "cohesive_energy_eV_per_atom": 5.38, "band_gap_eV": 0.0, "states_at_fermi_level_per_eV_per_atom": 0.4, "unenhanced_sommerfeld_coefficient_mJ_per_K2_per_mol_of_atoms": 0.95, "density_g_per_cm3": 13.8, "volume_Å3_per_atom": 16.78, "magnetic_order": "none", "formation_energy_with_spin_orbit_eV_per_atom": -0.606, "band_gap_with_spin_orbit_eV": 0.0, "states_at_fermi_level_with_spin_orbit_per_eV_per_atom": 0.37, "dimensions_of_bonding": 3, "is_polar": false, "nearest_neighbours_Å": {"Pt–Ge": 2.46, "Ca–Ge": 3.13}, "neighbours": {"Ca": "6 Ge (3 at 3.13 and 3 at 3.14 Å) and 12 Pt at 3.18 to 3.62 Å", "Pt1": "4 Ge at 2.46 to 2.68 Å, 5 Pt at 2.87 to 2.99 Å and 3 Ca (1 at 3.18, 1 at 3.20 and 1 at 3.62 Å)", "Pt2": "4 Ge (2 at 2.51, 1 at 2.56 and 1 at 2.61 Å), 7 Pt at 2.91 to 3.10 Å and 1 Ca at 3.58 Å", "Ge1": "6 Pt at 2.51 Å", "Ge2": "7 Pt at 2.46 to 2.68 Å and 2 Ca at 3.13 and 3.14 Å"}, "shortest_distances_of_other_pairs_Å": {"Ge–Ge": 3.8, "Ca–Ca": 3.96}, "lowest_mixture_of_other_formulas": [{"formula": "CaPt5Ge3", "space_group": "Pnma", "share_of_atoms": 0.857, "formation_energy_eV_per_atom": -0.685, "structure_is_by_analogy": true}, {"formula": "Pt2Ge", "space_group": "I4/mmm", "share_of_atoms": 0.143, "formation_energy_eV_per_atom": -0.428, "structure_is_by_analogy": true}], "energy_above_that_mixture_meV_per_atom": 4}, "structure": {"cell": {"a": 10.137, "c": 3.96}, "sites": [["Ca", "2d", "1/3", "2/3", 0.2557], ["Pt", "6g", 0.0664, 0.4475, 0.7523], ["Pt", "6g", 0.1115, 0.2594, 0.2647], ["Ge", "1a", 0, 0, 0], ["Ge", "6g", 0.12, 0.7121, 0.7571]], "relaxed_in": "r²SCAN", "before_relaxation": {"source": "a guess, made by putting other elements into another crystal's structure, and relaxing or resizing it with learned potentials", "space_group": "P-3", "cell": {"a": 10.144, "c": 3.986}, "sites": [["Ca", "2d", "1/3", "2/3", 0.2523], ["Pt", "6g", 0.0664, 0.4482, 0.7504], ["Pt", "6g", 0.1131, 0.2625, 0.2608], ["Ge", "1a", 0, 0, 0], ["Ge", "6g", 0.1186, 0.7127, 0.7551]]}}, "notes_on_the_results": {"notes": ["The relaxed crystal is itself among the listed phases, one built by analogy with a form of Ca₂Pd₁₂Ge₇.", "No lower state came from starting with parallel spins."]}, "run_times": {"relaxation_and_ground_state": ["The learned potential PET-MAD, first guess at the structure, which DFT may not use (21 atoms): 11 s on 4 vCPUs (Intel Xeon).", "Our DFT code, r²SCAN single point, 2 runs (21 atoms): 16 s (84 k-points, light settings) and 22 s (36 k-points, spin-polarised) on 4 vCPUs (AMD EPYC).", "Our DFT code, r²SCAN single point, 3 runs (21 atoms): from 8 s (84 k-points, spin-polarised, light settings) to 13 s (325 k-points) on 16 vCPUs (AMD EPYC), summing to 32 s.", "Our DFT code, r²SCAN relaxation (21 atoms, 144 k-points, 6 steps): 17 s on 16 vCPUs (AMD EPYC).", "Our DFT code, r²SCAN single point with band energies (21 atoms, 144 k-points, bands at 116 k-points): 24 s on 16 vCPUs (AMD EPYC).", "Our DFT code, r²SCAN single point with density of states (21 atoms, 81 k-points, 648-point k-mesh for the density of states): 31 s on 16 vCPUs (Intel Xeon).", "Our DFT code, r²SCAN+SOC single point with density of states (21 atoms, 81 k-points, 648-point k-mesh for the density of states): 75 s on 16 vCPUs (AMD EPYC).", "Together these used 51 vCPU-minutes."]}}